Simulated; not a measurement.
{"formula": "RbPoO2(OH)", "space_group": "P-1", "property": "spin–orbit splittings at the band edges", "method": {"name": "r²SCAN with spin–orbit coupling", "program": "dft", "known_error": "In our tests on 11 semiconductors with no atom heavier than tellurium, r²SCAN's split-off energies were typically 5% under the measured ones (in Carrier and Wei, arXiv:cond-mat/0403409), while its gaps are usually too narrow, and its spin splittings have had only one test against measurement (Sakano et al., arXiv:1205.3005)."}, "notes": ["The bands, and so the gap, were made self-consistent with spin–orbit coupling, with no atom moved.", "The crystal has an inversion, which with time reversal keeps every level twofold, so no band's spins are split.", "Coordinates of k are in the reciprocal axes of the conventional cell.", "The remaining notes are on the crystal's structure and ground state.", "Nearly all the compounds of Po from which the hull is built are copies of like elements' compounds, so a missing competing phase is likelier than usual.", "Without spin–orbit coupling, the gap in r²SCAN of a compound of Pb, Bi or Po can be far wider than the real one, as it is in PbTe and Bi₂Te₃.", "With spin–orbit coupling a gap in r²SCAN is usually too narrow, so it needn't be nearer the real one than the gap without."], "structure": {"cell": {"a": 5.863, "b": 6.975, "c": 6.53, "alpha": 117.89, "beta": 114.54, "gamma": 93.41}, "sites": [["Rb", "2i", 0.1151, 0.3995, 0.2449], ["Po", "2i", 0.3487, 0.0432, 0.6817], ["O", "2i", 0.1462, 0.231, 0.5817], ["O", "2i", 0.3088, 0.8123, 0.2812], ["O", "2i", 0.4646, 0.7038, 0.8749], ["H", "2i", 0.3872, 0.5463, 0.8153]], "relaxed_in": "r²SCAN", "starting_structure": "a guess, made by putting other elements into another crystal's structure, with its cell estimated from like compounds, by learned potentials and a fit to DFT's volumes"}, "values": {"r²SCAN_gap_without_the_coupling_eV": 3.7, "r²SCAN_gap_with_the_coupling_eV": 3.31, "valence_top_at": "zone-boundary point k = (0.5, 0, 0)", "conduction_bottom_at": "zone-boundary point k = (0, 0.5, 0)", "valence_spin_splitting_meV": 0, "valence_spin_splitting_coefficient_α_eV_Å": 0, "conduction_spin_splitting_meV": 0, "conduction_spin_splitting_coefficient_α_eV_Å": 0}, "ground_state": {"method": "r²SCAN", "program": "dft", "energy_above_hull_meV_per_atom": 0, "magnetic_order": "none"}, "notes_on_the_results": {"notes": ["Without the coupling, neither edge is a threefold level that lies clear of the other bands, so no split-off energy is given."]}, "run_times": {"this_property": ["r²SCAN+SOC single point with band energies (12 atoms, 48 k-points, with a search for the band edges over many further k-points): 4.8 min on 16 vCPUs (Intel Xeon)."]}}